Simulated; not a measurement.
{"formula": "CsLiNpSe3", "space_group": "Cmcm", "property": "relaxed structure and formation energy", "method": {"name": "r²SCAN+rVV10", "program": "dft", "known_error": "On compounds of Pa to Cm in our tests, with or without rVV10, it missed over 50 measured formation enthalpies by 0.07 to 0.08 eV per atom and 147 volumes by 2.2% on average."}, "notes": ["A learned potential took the relaxation's first steps, and DFT finished it. No distortion of lower symmetry was looked for, except any that an order of spins or orbitals brings, so the crystal may be unstable against one.", "The values with spin–orbit coupling rest on a further run, with no atom moved and the spins started along c. All the others leave it out. With Pa to Cm we haven't tested the coupling's effect on the formation energy against measurement, and it can differ much between functionals and between programs.", "The hull is built from a list of measured and predicted phases of these elements, in the same method. Most of those were relaxed by a learned potential and then loosely by DFT, which in a few left the potential's cell as it was.", "In our tests the cohesive energies of Th to Cm missed by up to 1 eV per atom.", "A label such as Se1 counts that element's sites, in the structure's order.", "The formation energy is relative to bcc Cs, bcc Li, α-Np and trigonal Se.", "Our list of phases has no other structure of this formula, so none was compared.", "A partly filled 5f shell has several states in r²SCAN, and a calculation can end in one that is up to 0.1 eV per atom above the lowest, with another gap and another ranking of the magnetic orders.", "The moments on neptunium are the spins alone, without the orbital moment, which opposes the spin and is usually as large or larger. The real moments on neptunium, and their order, may be quite different, or they may vanish.", "Neptunium has no stable isotope, so this crystal is radioactive.", "With spin–orbit coupling a gap in r²SCAN+rVV10 is usually too narrow, so it needn't be nearer the real one than the gap without.", "r²SCAN+rVV10 can choose the wrong magnetic order, or give one to a crystal that really has none."], "caution": "Some of these results are doubtful; see the notes after them.", "structure": {"cell": {"a": 4.24, "b": 15.312, "c": 10.95}, "sites": [["Cs", "4c", 0, 0.2603, 0.25], ["Li", "4c", 0, 0.5403, 0.25], ["Np", "4a", 0, 0, 0], ["Se", "4c", 0, 0.9514, 0.25], ["Se", "8f", 0, 0.3814, 0.5477]], "relaxed_in": "r²SCAN+rVV10", "before_relaxation": {"source": "a calculated one from the Open Quantum Materials Database", "space_group": "Cmcm", "cell": {"a": 4.255, "b": 15.637, "c": 10.928}, "sites": [["Cs", "4c", 0, 0.2609, 0.25], ["Li", "4c", 0, 0.54, 0.25], ["Np", "4a", 0, 0, 0], ["Se", "4c", 0, 0.9525, 0.25], ["Se", "8f", 0, 0.3838, 0.5459]]}}, "values": {"formation_energy_eV_per_atom": -1.631, "energy_above_hull_meV_per_atom": 0, "cohesive_energy_eV_per_atom": 4.2, "band_gap_eV": 0.86, "gap_is_direct": true, "least_direct_gap_eV": 0.86, "density_g_per_cm3": 5.73, "volume_Å3_per_atom": 29.62, "magnetic_order": "ferromagnetic", "kind_of_order_is_decided_in_this_method": false, "net_moment_μB_per_formula_unit": 3.0, "formation_energy_with_spin_orbit_eV_per_atom": -1.626, "band_gap_with_spin_orbit_eV": 0.72, "dimensions_of_bonding": 3, "is_polar": false, "nearest_neighbours_Å": {"Li–Se": 2.52, "Np–Se": 2.84, "Cs–Se": 3.61}, "neighbours": {"Cs": "8 Se (2 at 3.61, 2 at 3.75 and 4 at 3.76 Å)", "Li": "4 Se at 2.52 Å [LiSe₄ tetrahedron, angles 105 to 123°]", "Np": "6 Se at 2.84 Å [NpSe₆ octahedron, angles 83 to 97°]", "Se1": "2 Li at 2.52 Å (115° apart), 2 Np at 2.84 Å and 2 Cs at 3.61 Å", "Se2": "1 Li at 2.52 Å, 2 Np at 2.84 Å and 3 Cs (1 at 3.75 and 2 at 3.76 Å)"}, "shortest_distances_of_other_pairs_Å": {"Li–Np": 3.52, "Cs–Li": 3.98}, "lowest_mixture_of_other_formulas": [{"formula": "Cs2Li2NpSe4", "space_group": "C2/m", "share_of_atoms": 0.75, "formation_energy_eV_per_atom": -1.595, "structure_is_from": "Alexandria"}, {"formula": "NpSe2", "space_group": "Pbcm", "share_of_atoms": 0.25, "formation_energy_eV_per_atom": -1.643, "structure_is_by_analogy": true}], "energy_above_that_mixture_meV_per_atom": -24}, "notes_on_the_results": {"notes": ["Another state ties with parallel spins, which are shown by convention.", "Through its 4 Se, Li shares edges with 4 Np, and corners with 2 Li (Li–Se–Li 115°). Through its 6 Se, Np shares edges with 4 Li and 2 Np, and corners with 2 Np (Np–Se–Np 150°). That count leaves out Cs.", "The relaxed crystal is itself among the listed phases, one from OQMD.", "The magnetic order is undecided, since the lowest states are too close to rank with confidence.", "The band gap is direct, at the zone-boundary point k = (0.5, 0.5, 0). Both edges of the gap belong to the majority spin. The conduction bands are as low at a point near k = (0.43, 0, 0), to within 0.01 eV. r²SCAN puts the filled 5f levels of neptunium too high and the empty ones too low, so the real gap may be much wider than r²SCAN's. Here k is in the reciprocal axes of the conventional cell.", "A run with spin–orbit coupling can settle in several states, so it was started both afresh and from the saved density of a run without the coupling. The start from the density gives the values with the coupling, since it ended 106 meV per Np atom below the fresh start, which had a gap of 0.49 eV. These starts can't rule out a still lower state. Each run that read the density was on the DFT code, and its time includes a repeat of the run that saved it."]}, "run_times": {"relaxation_and_ground_state": ["The learned potential PET-OMat, first guess at the structure, which DFT may not use (12 atoms): 10 s on 4 vCPUs (AMD EPYC).", "r²SCAN+rVV10 single point, 3 runs (12 atoms, 48 k-points, spin-polarised): from 7.5 min (light settings) to 14 min on 4 vCPUs (Intel Xeon), summing to 29 min.", "r²SCAN+rVV10 single point, 15 runs (spin-polarised): from 44 s (24 atoms, 24 k-points, light settings) to 16 min (24 atoms, 60 k-points) on 16 vCPUs, summing to 74 min.", "r²SCAN+rVV10 relaxation, 3 runs (12 atoms, spin-polarised): from 3.2 min (81 k-points, 7 steps) to 9.5 min (288 k-points, 5 steps) on 16 vCPUs (Intel Xeon), summing to 17 min.", "r²SCAN+rVV10 relaxation (24 atoms, 60 k-points, spin-polarised, 4 steps): 22 min on 32 vCPUs (Intel Xeon).", "r²SCAN+rVV10 relaxation, with its SCF unconverged (24 atoms, 60 k-points, spin-polarised): 4.9 min on 16 vCPUs (AMD EPYC).", "r²SCAN+rVV10 single point with band energies, 3 runs (12 atoms, spin-polarised): from 2.9 min (48 k-points, bands at 19 k-points) to 4.8 min (81 k-points, bands at 74 k-points) on 16 vCPUs (Intel Xeon), summing to 12 min.", "r²SCAN+rVV10+SOC single point with band energies, 2 runs (12 atoms, 48 k-points): 7.0 min (bands at 19 k-points) and 14 min (with a search for the band edges over many further k-points) on 16 vCPUs (Intel Xeon).", "r²SCAN+rVV10+SOC single point with band energies, 2 runs (12 atoms, 48 k-points): 23 min (bands at 19 k-points) and 68 min (with a search for the band edges over many further k-points) on 4 vCPUs (Intel Xeon).", "Together these used 54 vCPU-hours."]}}